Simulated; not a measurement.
{"formula": "C7H10O5", "space_group": "P2_1", "property": "electric field gradients and quadrupole couplings", "method": {"name": "r²SCAN+rVV10", "program": "dft", "known_error": "In our tests on 74 crystals, 83 quadrupole couplings of various elements lay typically 10% from the measured ones, and within 25% four times in five, though small ones can be far off."}, "notes": ["The gradients are for atoms at rest. Vzz is the tensor's principal value of largest size. A coupling is the size of eQVzz/h, for the isotope's tabulated quadrupole moment Q (Stone, IAEA, INDC(NDS)-0833, 2021). A site's number counts its element's sites in the structure's order.", "Our tests had no ²H. Where water or a CH₃, NH₃ or NH₄ group turns, a measured coupling is an average, and can be far smaller.", "The remaining notes are on the crystal's structure and ground state.", "In a crystal of molecules, the gap in r²SCAN+rVV10 was typically 35 to 45% narrower than by G₀W₀ in our tests."], "caution": "Some of these results are doubtful; see the notes after them.", "structure": {"cell": {"a": 5.051, "b": 13.846, "c": 5.662, "beta": 117.93}, "sites": [["C", "2a", 0.0041, 0, 0.4096], ["C", "2a", 0.008, 0.8319, 0.3956], ["C", "2a", 0.034, 0.4728, 0.8655], ["C", "2a", 0.1671, 0.371, 0.8915], ["C", "2a", 0.1568, 0.7603, 0.0909], ["C", "2a", 0.2224, 0.0806, 0.5414], ["C", "2a", 0.2557, 0.7722, 0.3844], ["H", "2a", 0.1289, 0.2883, 0.5431], ["H", "2a", 0.1501, 0.1436, 0.4084], ["H", "2a", 0.1839, 0.522, 0.0218], ["H", "2a", 0.2153, 0.5183, 0.6053], ["H", "2a", 0.2422, 1.0073, 0.9969], ["H", "2a", 0.2908, 0.7017, 0.4799], ["H", "2a", 0.4094, 0.3725, 0.9731], ["H", "2a", 0.4034, 0.1456, 0.8858], ["H", "2a", 0.4437, 0.0579, 0.5722], ["H", "2a", 0.4669, 0.8119, 0.4773], ["O", "2a", 0.0968, 0.3089, 0.0573], ["O", "2a", 0.1175, 0.9137, 0.5669], ["O", "2a", 0.2301, 0.103, 0.7909], ["O", "2a", 0.2487, 0.967, 0.1421], ["O", "2a", 0.2733, 0.7134, -0.0173]], "relaxed_in": "r²SCAN+rVV10", "starting_structure": "a measured one from the Crystallography Open Database"}, "values": {"sites": {"C1": {"Vzz_1e21_V_per_m2": 3.84, "asymmetry": 0.07}, "C2": {"Vzz_1e21_V_per_m2": 3.28, "asymmetry": 0.41}, "C3": {"Vzz_1e21_V_per_m2": 3.03, "asymmetry": 0.31}, "C4": {"Vzz_1e21_V_per_m2": 4.63, "asymmetry": 0.28}, "C5": {"Vzz_1e21_V_per_m2": 3.87, "asymmetry": 0.96}, "C6": {"Vzz_1e21_V_per_m2": 3.83, "asymmetry": 0.19}, "C7": {"Vzz_1e21_V_per_m2": 0.96, "asymmetry": 0.75}, "H1": {"Vzz_1e21_V_per_m2": 2.74, "asymmetry": 0.05, "isotope": "2H", "quadrupole_coupling_size_MHz": 0.189, "highest_NQR_line_MHz": 0.144}, "H2": {"Vzz_1e21_V_per_m2": 2.59, "asymmetry": 0.08, "isotope": "2H", "quadrupole_coupling_size_MHz": 0.179, "highest_NQR_line_MHz": 0.138}, "H3": {"Vzz_1e21_V_per_m2": 2.7, "asymmetry": 0.07, "isotope": "2H", "quadrupole_coupling_size_MHz": 0.187, "highest_NQR_line_MHz": 0.143}, "H4": {"Vzz_1e21_V_per_m2": 2.53, "asymmetry": 0.04, "isotope": "2H", "quadrupole_coupling_size_MHz": 0.175, "highest_NQR_line_MHz": 0.133}, "H5": {"Vzz_1e21_V_per_m2": 3.3, "asymmetry": 0.19, "isotope": "2H", "quadrupole_coupling_size_MHz": 0.228, "highest_NQR_line_MHz": 0.182}, "H6": {"Vzz_1e21_V_per_m2": 2.81, "asymmetry": 0.03, "isotope": "2H", "quadrupole_coupling_size_MHz": 0.194, "highest_NQR_line_MHz": 0.147}, "H7": {"Vzz_1e21_V_per_m2": 2.64, "asymmetry": 0.07, "isotope": "2H", "quadrupole_coupling_size_MHz": 0.183, "highest_NQR_line_MHz": 0.14}, "H8": {"Vzz_1e21_V_per_m2": 3.31, "asymmetry": 0.15, "isotope": "2H", "quadrupole_coupling_size_MHz": 0.229, "highest_NQR_line_MHz": 0.181}, "H9": {"Vzz_1e21_V_per_m2": 2.68, "asymmetry": 0.06, "isotope": "2H", "quadrupole_coupling_size_MHz": 0.185, "highest_NQR_line_MHz": 0.142}, "H10": {"Vzz_1e21_V_per_m2": 2.74, "asymmetry": 0.04, "isotope": "2H", "quadrupole_coupling_size_MHz": 0.189, "highest_NQR_line_MHz": 0.144}, "O1": {"Vzz_1e21_V_per_m2": 14.7, "asymmetry": 0.49, "Vzz_axis": "at 36° to its shortest bond (to C)", "isotope": "17O", "quadrupole_coupling_size_MHz": 9.07, "highest_NQR_line_MHz": 2.61}, "O2": {"Vzz_1e21_V_per_m2": -19.3, "asymmetry": 0.92, "Vzz_axis": "at 88° to its shortest bond (to C)", "isotope": "17O", "quadrupole_coupling_size_MHz": 12.0, "highest_NQR_line_MHz": 3.21}, "O3": {"Vzz_1e21_V_per_m2": -16.0, "asymmetry": 0.91, "Vzz_axis": "at 87° to the line to its nearest atom, an H", "isotope": "17O", "quadrupole_coupling_size_MHz": 9.88, "highest_NQR_line_MHz": 2.65}, "O4": {"Vzz_1e21_V_per_m2": 16.4, "asymmetry": 0.97, "isotope": "17O", "quadrupole_coupling_size_MHz": 10.1, "highest_NQR_line_MHz": 2.69}, "O5": {"Vzz_1e21_V_per_m2": -13.5, "asymmetry": 0.25, "Vzz_axis": "at 87° to its shortest bond (to C)", "isotope": "17O", "quadrupole_coupling_size_MHz": 8.37, "highest_NQR_line_MHz": 2.48}}}, "ground_state": {"method": "r²SCAN+rVV10", "program": "dft", "energy_above_hull_meV_per_atom": 227, "magnetic_order": "none"}, "notes_on_the_results": {"notes": ["By Löwdin's projections, O2's p orbital along the axis of Vzz holds 1.90 electrons, and the two across it 1.42 each on average; O3's p orbital along the axis of Vzz holds 1.91 electrons, and the two across it 1.50 each on average; O4's p orbital along the axis of Vzz holds 1.33 electrons, and the two across it 1.80 each on average. These counts move charge from anions to cations, so they compare only between sites with like neighbours, and to about 0.03 electron. In our tests such counts followed large changes of a gradient, but not always those of about 10%.", "Where the asymmetry is near 1, Vzz's sign and axis say little.", "The remaining notes are on the crystal's structure and ground state.", "Its volume ends 8% smaller than in the measured structure from which it began. The calculation leaves out thermal and zero-point expansion."]}, "run_times": {"this_property": ["r²SCAN+rVV10 single point with electric field gradients (44 atoms, 120 k-points): 35 s on 16 vCPUs (Intel Xeon).", "r²SCAN+rVV10 single point (44 atoms, 120 k-points): 32 s on 16 vCPUs (Intel Xeon).", "Together these used 18 vCPU-minutes."]}}